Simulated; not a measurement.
{"material": "amorphous SiO₂/largely crystalline HfO₂ with an oxide layer of 50% Ac and 50% P", "family": "dipole layers between amorphous silica and largely crystalline hafnia", "design": {"dopant": "P", "codopant": "Ac", "share": 50}, "added_cations_1e14_per_cm2": {"Ac": 3.63, "P": 3.63}, "method": "Learned potentials made this structure. NEP89 quenched the two films, and PET-MAD relaxed them, and then, with every mass set to 25 u, melted the middle of the stack at 5000 K, held it at 3200 K for 4.5 ps, cooled it to 1400 K in 9 ps and then to 100 K, and relaxed it. r²SCAN at 500 eV (PAW, Γ point, dipole correction) then relaxed it for up to 12 steps, towards 0.12 eV/Å. Atoms tagged 0 stayed where the potentials put them, and those tagged 2 moved as one body. The undoped stacks' and crystalline oxides' values were calculated beforehand in the DFT code, with the same PAW files. A threshold shift is the vacuum step of a blank, which is the same stack with a layer of HfO₂, less this stack's. In trials with P alone, no chain of bonds joined the silica to the hafnia in 3 of 16 cells. The shift of such a cell is that of two separate faces with the oxide between them, and not of a bonded gate stack.", "check_against_measurements": "This method missed its check: for six elements, differences between mean shifts were 0.32 V off, where 0.25 was allowed and predicting no change gives 0.44. That supports a large change's direction, and not its size. The other quantities are unchecked. No measured shift was compared for Ac. No measured shift was compared for P.", "limits": "There is no silicon channel, gate metal or fixed charge, and the layer was put at the interface by hand. The potentials have no explicit long-range electrostatics. PET-MAD's energies favour large dipoles more than r²SCAN's do, so it probably exaggerates differences between layers. The slab's free faces can set its gap. The melt's height is fixed by an assumed volume for each oxide, which the added thickness mostly repeats.", "note": "This is one small glass. Its step scatters from glass to glass by 0.6 to 1.2 V, depending on the layer, so only the mean of many is a prediction. A state's shares are as the DFT code divides it among the atoms, and another division would give other shares.", "zero_of_the_shifts": "The blank only adds HfO₂ to HfO₂, which should shift nothing, yet its vacuum step lies 0.26 ± 0.05 V from that of the stack with no layer, for an unknown cause. So the zero of these shifts is unsure by about that much, and those from the blank were mostly more negative than the measured ones.", "threshold_shift_of_all_cells_V": {"mean": -0.328, "standard_error": 0.091, "cells": 127, "mean_from_the_stack_with_no_layer": -0.067}, "r2SCAN": {"vacuum_step_hafnia_less_silica_eV": -1.401, "slab_gap_eV": 3.493, "highest_filled_state_shares": {"O": 0.94, "Si": 0.03, "Hf": 0.0, "Ac": 0.03, "P": 0.0}, "lowest_empty_state_shares": {"O": 0.39, "Si": 0.0, "Hf": 0.61, "Ac": 0.0, "P": 0.0}, "threshold_shift_V": 0.667, "largest_force_left_eV_per_angstrom": 0.116, "dopants": {"Ac": {"effective_coordination_number": 4.94, "oxygen_bond_angstrom": 2.477, "share_of_its_oxygens_on_Si": 0.69, "share_of_its_oxygens_on_Hf": 0.12}, "P": {"effective_coordination_number": 3.98, "oxygen_bond_angstrom": 1.537, "share_of_its_oxygens_on_Si": 0.44, "share_of_its_oxygens_on_Hf": 0.44}}, "Si_O_Si_bridges": 38, "oxygens_on_one_Si": 19, "O_O_bonds": 0}, "structure_from_the_learned_potentials": {"cell_angstrom": [10.5, 10.5, 30.0], "elements": "O O Si O O O O O O O Si O O O Si Si O O Si Si O O Si Si O O Si O Si Si O Si Si Si Si Si O Si Si O Si O Si O O O O O Si O O O O O O Si O O O O O O O Si O O Si O O O O O O Hf Hf Hf O O O Hf O O O O O Hf O O O Hf Hf Hf O O O Hf O O O O O Hf O O O O O O O Hf O O O O Hf O Hf O O Hf Hf O O O Hf O O O O O Hf O Hf Hf Hf Hf O Hf O O O Hf O Hf Ac P Ac O O O P P O Ac O O O O O Ac O O O P O O O O", "tags": "101000101101001011110110100000111000111111111010111100001000001000010111221122212111221111121222212112122121221211111212211122222221111211122221111111111111111111111111", "positions_angstrom": [[8.439, 8.783, 9.976], [10.096, 2.97, 6.022], [0.916, 9.974, 11.329], [10.276, 7.886, 8.146], [8.275, 9.634, 7.502], [0.673, 5.413, 7.264], [6.969, 4.498, 11.068], [6.567, 9.819, 5.357], [0.657, 6.03, 9.584], [6.678, 2.166, 13.224], [7.968, 6.648, 6.371], [4.444, 4.649, 12.929], [10.433, 0.871, 7.567], [6.603, 4.826, 8.364], [3.608, 4.617, 11.615], [10.237, 1.318, 6.012], [0.896, 1.136, 11.859], [10.381, 5.866, 13.172], [7.715, 1.016, 13.114], [3.416, 4.382, 15.762], [8.426, 7.992, 5.516], [2.128, 5.259, 11.929], [3.998, 10.06, 16.151], [3.906, 7.888, 7.922], [4.411, 5.52, 10.399], [9.047, 0.356, 5.388], [1.273, 0.52, 8.398], [5.052, 3.951, 6.542], [8.095, 9.594, 5.89], [8.754, 8.41, 8.454], [3.462, 3.142, 10.955], [4.75, 7.243, 10.654], [2.994, 2.798, 9.454], [2.573, 0.771, 5.858], [4.541, 2.48, 6.993], [5.128, 10.182, 6.023], [2.01, 9.184, 12.134], [0.604, 4.767, 12.298], [8.448, 9.066, 11.574], [8.05, 7.905, 12.582], [6.349, 5.331, 9.92], [4.422, 7.536, 12.155], [1.94, 1.66, 15.461], [1.895, 3.925, 9.033], [2.605, 5.607, 15.13], [2.347, 10.496, 7.294], [3.925, 0.253, 17.58], [4.578, 6.407, 7.773], [0.364, 4.396, 9.441], [10.411, 4.101, 10.965], [6.291, 6.946, 10.158], [4.051, 8.457, 15.971], [7.896, 7.128, 7.94], [5.435, 1.147, 6.704], [3.135, 2.264, 6.197], [9.962, 4.317, 6.985], [7.591, 10.437, 11.926], [4.354, 2.448, 8.599], [2.32, 7.533, 7.683], [6.473, 6.124, 6.014], [8.878, 5.3, 6.261], [1.109, 0.936, 5.177], [4.074, 8.208, 9.517], [0.96, 6.769, 8.158], [9.624, 3.639, 8.432], [4.681, 8.892, 6.908], [5.628, 5.337, 7.165], [2.057, 1.525, 9.348], [3.78, 10.468, 5.099], [9.987, 9.481, 11.928], [0.705, 3.324, 13.147], [0.86, 10.004, 9.674], [5.802, 5.622, 22.891], [7.056, 2.12, 24.472], [8.693, 3.921, 19.36], [6.235, 2.1, 20.767], [8.525, 5.624, 23.077], [5.802, 2.121, 22.89], [5.764, 0.371, 24.847], [3.215, 7.167, 19.569], [5.763, 7.377, 24.846], [9.799, 7.365, 21.182], [1.868, 0.142, 20.607], [7.773, 2.069, 19.3], [0.51, 3.873, 24.839], [9.641, 7.372, 23.365], [2.372, 5.174, 20.093], [7.144, 7.298, 20.947], [7.391, 5.573, 18.874], [3.569, 0.553, 19.518], [7.976, 0.055, 18.777], [7.059, 9.119, 24.472], [4.175, 8.968, 19.473], [3.277, 2.123, 23.086], [5.805, 9.117, 22.889], [9.639, 3.872, 23.364], [0.51, 0.372, 24.839], [6.937, 8.627, 18.789], [8.526, 9.121, 23.078], [4.744, 3.917, 21.168], [7.533, 6.027, 15.224], [4.389, 7.375, 23.377], [9.267, 9.229, 19.534], [8.206, 7.37, 24.895], [2.951, 3.872, 24.899], [4.59, 7.213, 21.254], [5.763, 3.875, 24.847], [2.481, 2.366, 19.851], [8.204, 3.872, 24.891], [1.801, 9.121, 24.472], [10.13, 3.806, 21.168], [0.509, 7.372, 24.839], [9.853, 7.524, 17.6], [7.026, 0.376, 16.996], [6.04, 5.583, 20.747], [4.65, 0.411, 21.227], [0.766, 1.935, 20.85], [0.552, 5.616, 22.883], [7.311, 3.943, 20.899], [1.803, 5.62, 24.471], [7.058, 5.622, 24.472], [9.579, 0.724, 17.555], [1.744, 7.562, 20.818], [6.994, 0.131, 20.579], [9.64, 0.373, 23.366], [3.274, 9.125, 23.086], [2.95, 0.373, 24.901], [3.275, 5.624, 23.085], [0.549, 2.12, 22.884], [8.206, 0.371, 24.894], [4.39, 0.373, 23.378], [9.946, 0.473, 21.255], [8.572, 7.302, 19.416], [0.45, 9.203, 20.639], [5.853, 8.928, 20.694], [4.391, 3.875, 23.375], [9.874, 5.599, 19.328], [3.684, 3.859, 19.251], [10.473, 2.495, 19.05], [0.551, 9.118, 22.884], [8.522, 2.121, 23.078], [1.803, 2.122, 24.471], [2.949, 7.372, 24.9], [0.636, 5.732, 20.835], [6.64, 4.471, 13.488], [0.846, 7.998, 17.476], [2.747, 7.617, 13.899], [9.235, 1.756, 13.003], [5.026, 4.712, 15.604], [1.921, 6.952, 17.936], [10.176, 2.111, 17.559], [6.811, 10.185, 15.672], [4.74, 5.78, 19.089], [9.172, 7.465, 14.594], [1.056, 2.022, 16.816], [9.275, 3.282, 17.205], [7.077, 8.692, 15.747], [1.116, 9.138, 18.507], [2.736, 0.256, 15.364], [5.89, 6.645, 16.774], [0.995, 8.298, 15.975], [5.358, 0.037, 15.252], [3.234, 4.108, 17.371], [0.258, 1.863, 13.041], [2.872, 2.91, 15.129], [0.725, 1.285, 14.385], [7.801, 0.209, 14.576], [4.956, 2.162, 19.238]]}, "structure_after_r2SCAN": {"cell_angstrom": [10.5, 10.5, 30.0], "elements": "O O Si O O O O O O O Si O O O Si Si O O Si Si O O Si Si O O Si O Si Si O Si Si Si Si Si O Si Si O Si O Si O O O O O Si O O O O O O Si O O O O O O O Si O O Si O O O O O O Hf Hf Hf O O O Hf O O O O O Hf O O O Hf Hf Hf O O O Hf O O O O O Hf O O O O O O O Hf O O O O Hf O Hf O O Hf Hf O O O Hf O O O O O Hf O Hf Hf Hf Hf O Hf O O O Hf O Hf Ac P Ac O O O P P O Ac O O O O O Ac O O O P O O O O", "tags": "101000101101001011110110100000111000111111111010111100001000001000010111221122212111221111121222212112122121221211111212211122222221111211122221111111111111111111111111", "positions_angstrom": [[8.49, 8.773, 9.974], [10.096, 2.97, 6.022], [1.092, 9.777, 11.24], [10.276, 7.886, 8.146], [8.275, 9.634, 7.502], [0.673, 5.413, 7.264], [7.131, 4.463, 10.986], [6.567, 9.819, 5.357], [0.654, 6.019, 9.582], [6.987, 2.012, 13.324], [7.968, 6.648, 6.371], [4.69, 4.648, 12.852], [10.433, 0.871, 7.567], [6.603, 4.826, 8.364], [3.831, 4.547, 11.564], [10.237, 1.318, 6.012], [1.142, 0.942, 11.74], [10.675, 5.668, 13.17], [8.039, 0.894, 13.135], [3.815, 4.045, 15.588], [8.426, 7.992, 5.516], [2.346, 5.198, 11.846], [4.416, 9.722, 15.865], [3.906, 7.888, 7.922], [4.589, 5.475, 10.339], [9.047, 0.356, 5.388], [1.273, 0.52, 8.398], [5.052, 3.951, 6.542], [8.095, 9.594, 5.89], [8.754, 8.41, 8.454], [3.55, 3.085, 10.93], [4.909, 7.256, 10.595], [3.005, 2.8, 9.442], [2.573, 0.771, 5.858], [4.541, 2.48, 6.993], [5.128, 10.182, 6.023], [2.185, 8.92, 11.956], [0.868, 4.601, 12.25], [8.611, 8.945, 11.58], [8.251, 7.746, 12.547], [6.419, 5.318, 9.913], [4.695, 7.53, 12.105], [2.413, 1.322, 15.212], [1.965, 3.969, 8.992], [2.899, 5.242, 15.08], [2.347, 10.496, 7.294], [4.25, -0.19, 17.338], [4.578, 6.407, 7.773], [0.413, 4.381, 9.415], [10.582, 3.992, 10.946], [6.421, 6.944, 10.078], [4.512, 8.136, 15.662], [7.896, 7.128, 7.94], [5.435, 1.147, 6.704], [3.135, 2.264, 6.197], [9.962, 4.317, 6.985], [7.812, 10.334, 11.958], [4.354, 2.448, 8.599], [2.32, 7.533, 7.683], [6.473, 6.124, 6.014], [8.878, 5.3, 6.261], [1.109, 0.936, 5.177], [4.138, 8.196, 9.503], [0.96, 6.769, 8.158], [9.624, 3.639, 8.432], [4.681, 8.892, 6.908], [5.628, 5.337, 7.165], [2.003, 1.58, 9.319], [3.78, 10.468, 5.099], [10.168, 9.33, 11.882], [1.073, 3.129, 13.026], [0.966, 9.918, 9.597], [6.432, 5.092, 22.659], [7.686, 1.59, 24.241], [9.263, 3.412, 19.145], [6.806, 1.59, 20.534], [9.155, 5.094, 22.846], [6.432, 1.591, 22.659], [6.394, -0.158, 24.616], [3.806, 6.647, 19.37], [6.393, 6.847, 24.615], [10.4, 6.826, 20.957], [2.464, -0.364, 20.435], [8.358, 1.558, 19.131], [1.14, 3.343, 24.607], [10.271, 6.843, 23.134], [2.97, 4.668, 19.873], [7.735, 6.796, 20.734], [7.971, 5.056, 18.741], [4.121, 0.04, 19.296], [8.562, -0.444, 18.593], [7.689, 8.589, 24.241], [4.781, 8.452, 19.213], [3.907, 1.593, 22.855], [6.435, 8.588, 22.657], [10.269, 3.343, 23.133], [1.14, -0.158, 24.608], [7.518, 8.13, 18.574], [9.156, 8.592, 22.847], [5.348, 3.386, 20.941], [7.967, 5.81, 15.178], [5.019, 6.845, 23.145], [9.83, 8.706, 19.368], [8.836, 6.841, 24.664], [3.581, 3.343, 24.667], [5.186, 6.703, 21.031], [6.393, 3.345, 24.616], [3.056, 1.86, 19.632], [8.834, 3.343, 24.659], [2.431, 8.592, 24.241], [10.728, 3.289, 20.952], [1.139, 6.842, 24.608], [10.459, 7.063, 17.45], [7.425, 0.067, 16.97], [6.648, 5.063, 20.509], [5.246, -0.12, 21.0], [1.357, 1.42, 20.618], [1.182, 5.087, 22.651], [7.905, 3.418, 20.71], [2.433, 5.09, 24.239], [7.688, 5.093, 24.24], [10.114, 0.214, 17.3], [2.329, 7.039, 20.599], [7.59, -0.385, 20.385], [10.27, -0.156, 23.135], [3.904, 8.595, 22.855], [3.58, -0.157, 24.67], [3.905, 5.094, 22.853], [1.179, 1.591, 22.653], [8.836, -0.159, 24.662], [5.02, -0.156, 23.146], [10.539, -0.039, 21.036], [9.172, 6.774, 19.195], [1.041, 8.692, 20.422], [6.452, 8.416, 20.454], [5.021, 3.345, 23.144], [10.477, 5.069, 19.088], [4.263, 3.341, 19.0], [11.016, 1.944, 18.838], [1.181, 8.588, 22.653], [9.152, 1.592, 22.847], [2.433, 1.592, 24.239], [3.579, 6.843, 24.668], [1.23, 5.201, 20.597], [6.969, 4.34, 13.418], [1.422, 7.597, 17.303], [2.988, 7.257, 13.749], [9.551, 1.643, 12.962], [5.403, 4.433, 15.452], [2.53, 6.572, 17.724], [10.712, 1.607, 17.34], [7.24, 9.962, 15.596], [5.32, 5.253, 18.878], [9.554, 7.339, 14.515], [1.598, 1.564, 16.633], [9.799, 2.772, 17.006], [7.508, 8.474, 15.635], [1.675, 8.716, 18.362], [3.196, -0.076, 15.031], [6.274, 6.42, 16.61], [1.512, 8.013, 15.839], [5.811, -0.18, 15.131], [3.693, 3.624, 17.187], [0.578, 1.682, 12.938], [3.324, 2.582, 14.887], [1.099, 1.042, 14.232], [8.259, 0.05, 14.569], [5.527, 1.63, 19.001]]}, "run_times": ["melt and quench of 2 cells with the learned potential PET-MAD, 64 runs (168 atoms): 2,144 to 7,727 s each on 4 vCPUs (AMD EPYC, Intel Xeon).", "r²SCAN relaxation, 127 runs (168 atoms): 392 to 2,006 s each on 16 vCPUs (AMD EPYC, Intel Xeon).", "HSE06 single point, 4 runs (168 atoms): 931 to 1,715 s each on 16 vCPUs (AMD EPYC, Intel Xeon)."]}